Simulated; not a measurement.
{"formula": "HfNbB4", "space_group": "Immm", "property": "optical response and colour of a metal", "method": {"name": "r²SCAN", "program": "dft", "known_error": "In our tests on 21 metals, its reflectance near 633 nm missed the measured one by 4 percentage points in the median, but by 19 to 28 in copper, TiN and AuAl₂, and in an earlier test by 38 in VN."}, "notes": ["The spectrum is that of independent particles, without local fields or spin–orbit coupling. The free electrons' damping isn't calculated, but taken as 0.1 eV. The transitions between bands are smeared by 0.1 eV, and their lifetimes, which would smooth peaks and dips, are left out.", "A reflectance is a flat surface's at normal incidence, and the colour is that of its mirror reflection in daylight. They and ε are means over polarisations. The film is free-standing and has that mean ε, and the sunlight is AM1.5G. The sphere is far smaller than the wavelength, and a value for a range is a mean over photon energy.", "The lowest plasmon is taken as the first energy at which ε₁ rises through zero with an ε₂ under 2, or under 5 if that zero is sharp. The strongest peak of energy loss can lie far higher. Over 8 eV ε₁ often grazes zero, so the plasmon can be many eV wide, and another zero could have counted. Its energy hasn't been tested against measurement."], "values": {"unscreened_plasma_energy_of_free_electrons_eV": 6.74, "least_unscreened_plasma_energy_over_polarisations_eV": 6.26, "polarisation_of_plasmon_and_onset": "along b", "lowest_plasmon_eV": 22.64, "interband_onset_eV": null, "reflectance_percent": {"450 nm": 43, "550 nm": 52, "633 nm": 59, "650 nm": 61}, "permittivity_at_633_nm": {"ε1": -6.7, "ε2": 15}, "interband_ε2": {"0.5 eV": 53, "0.75 eV": 35, "1 eV": 31, "1.25 eV": 23, "1.5 eV": 20, "2 eV": 14, "3 eV": 13, "5 eV": 9.4}, "plasmonic_quality_−ε1/ε2_at_633_nm": 0.46, "colour_CIELAB": {"L*": 78, "a*": 3, "b*": 9, "C*": 10}, "sunlight_absorbed_by_an_opaque_piece_percent": 36, "daylight_through_a_10_nm_film_percent": 32, "width_of_hyperbolic_range_eV": 0.0, "absorption_of_a_small_sphere_in_water_um2_per_um3": {"400 to 700 nm": 19, "700 to 1350 nm": 4.7}, "mean_interband_ε2_from_800_to_2500_nm": 30}, "structure": {"cell": {"a": 3.123, "b": 5.393, "c": 6.796}, "sites": [["Hf", "2a", 0, 0, 0], ["Nb", "2c", 0.5, 0.5, 0], ["B", "8l", 0, 0.3337, 0.2499]], "relaxed_in": "r²SCAN", "starting_structure": "a calculated one from the Materials Project"}, "ground_state": {"method": "r²SCAN", "program": "dft", "energy_above_hull_meV_per_atom": 0, "magnetic_order": "none"}, "notes_on_the_results": {"notes": ["The free electrons' plasma energy is 6.74 eV (6.3 along a, 7.2 along b and 6.8 along c). The plasmon is given for light polarised along b, where the crystal conducts best. That polarisation's ε₁ first rises through zero at 2.47 eV, but with an ε₂ of 11 that is too damped to count as a plasmon. The lowest zero that is sharp, or has little loss, is the plasmon at 22.64 eV.", "For light polarised along b, the ε₂ of the transitions between bands is already over 1 at 0.3 eV, the lowest energy that is looked at, so no onset is given. A clear window, in which it stays under 1 just above the plasmon, is looked for only where the plasmon lies under 5 eV.", "At 633 nm, depending on the polarisation, it reflects 57% along a, 59% along b and 63% along c, a contrast of 6 points.", "The absorption of a small sphere of it in water has no strong, clear peak between 0.5 and 5 eV, but rises to 40 μm² per μm³ by 5 eV. The sphere's plasmon needs ε₁ near −3.5 and a small ε₂.", "From 5.52 eV to 8 eV, the highest that is looked at, ε₁ is negative for one polarisation and positive for another, and that is the widest of several such stretches. But to count as hyperbolic it has to be larger in size than ε₂ in both, and no such range is 0.05 eV wide. Within that stretch it comes nearest at 7.20 eV, where ε is 0.08 + 8.1i along a, 1.1 + 7.9i along b and −1.1 + 7.8i along c."]}, "run_times": {"this_property": ["r²SCAN single point with independent-particle optics (6 atoms, 1,152 k-points, 59 bands, k·p interpolation between the k-points): 41 s on 4 vCPUs (AMD EPYC)."]}}